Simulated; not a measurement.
{"defect": "interstitial In", "place": "5.1 Å into the amorphous InGaZnO₄ from interface 1, amorphous InGaZnO₄ under amorphous SiO₂", "stack": "amorphous SiO₂ on amorphous InGaZnO₄ (model 2)", "series": ["interstitial In in a stack of amorphous SiO₂ on amorphous InGaZnO₄ (model 2), by its depth at interface 1, amorphous InGaZnO₄ under amorphous SiO₂"], "model": "The clean cell has 245 atoms and is 11.0 × 11.0 Å in the plane. It repeats 14 Å of amorphous InGaZnO₄ and 13 Å of amorphous SiO₂, with no vacuum. The periodic stack has 14 Å of amorphous InGaZnO₄ and 13 Å of amorphous SiO₂, with two abrupt interfaces and no hydrogen. Both glasses were melted and quenched together, with walls to keep their cations from mixing, on the learned potential NEP89, and then annealed on the learned potential PET-MAD, while a restraint kept the layers from polarising along the normal. This one was chosen from 8 that r²SCAN relaxed, by their energies, gaps, built-in fields and odd coordinations. r²SCAN aged it by keeping whichever of 280 local disturbances lowered it, and relaxed its atoms and its period at a fixed area. It is one model of many possible local structures.", "method": "Plane-wave PAW DFT in our DFT code, with waves that fade out about a cutoff of 510 eV and end at 561, the one k-point (¼, ¼, ¼) and 0.01 eV of Gaussian smearing. The meta-GGA r²SCAN and the screened hybrid HSE06 each relaxed all the atoms, at a fixed lattice. The learned potential PET-MAD, which knows no charge, relaxed 76 starts near this site and proposed 32 forms. Rough neutral single points, and then the relaxed states' orbitals, suggested which charges could be stable with the Fermi level between about -0.2 and 2.9 eV on HSE06's scale below. No charge past ±4 was tried, nor past ±2 in a cell that differs from the clean one only by an O atom or an added H. r²SCAN relaxed the likeliest forms, and some that were built by rule, with the charge +3, +2, +1 or 0. In each charge that it held, it also relaxed any new form among the lowest two that another learned potential found from those forms and 32 or more distortions. That search had two rounds, whose starts and forms are counted together, repeats included. The second had more and other distortions, and handed up to twice as many forms to r²SCAN. In the end, in the model of the images, one Gaussian and its dipole were replaced, unless that gave a lower energy, by three Gaussian charges of either sign, at the defect's centre and 4 Å above and below it, which add up to its own and are fitted to the far atoms' potential. The forms were then ranked again. HSE06 relaxed the lowest of them and further starts, with the charge +3 or +2. Each charge's lowest state was then solved again, in every functional, with a free spin and a search for lower electronic states. A charge counts only if it stays at the defect. Its periodic images are removed by this study's own solution of Komsa and Pasquarello's model, with a Gaussian charge and a fitted dipole between layers of calculated permittivity, lined up at the far atoms. As a check, HSE06 relaxed each state again in a cell of twice the area, without that search. A layer's band edges are calculated apart, in the same functional on a k-mesh, and lined up by the potential at its inner atoms. They are the bulk material's, and lack a thin layer's confinement, though a monolayer's are those of the lone sheet. A crystal's have r²SCAN's shift from spin–orbit coupling, which nothing else has, and a glass's lie in the tails of its bands. No energy has vibrations or temperature.", "known_errors": "Against 10 measured levels of dangling bonds at Si and SiC under SiO₂, HSE06 was 0.58 eV off on average (28% of the gap). That failed our check, as it did no better between like cases than predicting no change. On Si its +1/0 levels were on average 0.31 eV too low (28%), and its 0/−1 levels 0.13 eV too high (12%). On SiC those of a C adatom over a second-layer C, which may not be the measured centre, were 2.01 eV too high (62%). Against 46 measured levels of main-group defects in bulk crystals, placed in the middle of such stacks' channels, HSE06 gave a value for 43, and was 0.13 eV off on average (7% of the gap). That missed our marks, but beat predicting no change between like cases. Against 24 measured levels of transition metals placed likewise, HSE06 was 0.18 eV off on average (13% of the gap). That passed our check. Against 9 measured levels in insulators, which are less surely assigned, HSE06 gave a value for 7, and was 0.54 eV off on average (8% of the insulator's calculated gap), mostly too low. That missed our marks, but beat predicting no change between like cases. Against 36 measured valence offsets at insulators, HSE06 was 0.73 eV off on average (36% of their size), mostly too low. That missed our marks, but beat predicting no change between like cases. HSE06's isotropic hyperfine couplings were a median of 22% from 9 measured ones. That missed our marks, but beat predicting no change between like cases. This stack's HSE06 barrier for holes from amorphous InGaZnO₄ into amorphous SiO₂, as a mean over its interfaces, is 0.48 eV (30%) under one laboratory's measurement. A 4×4 k-mesh moved r²SCAN's formation energies of seven defects by up to 0.03 eV (about 1%) in a stack on Si that is 12 Å wide, and a Si vacancy's by 0.18 eV (about 5%) in one of 11 Å. The search for forms had one round unless the method says two, and it can miss a lower one, above all in a glass. After one round, a harder search put some charge over 0.1 eV lower in r²SCAN in 18 of 70 random defects, by 0.55 eV on average (19% of those formation energies) and up to 1.3. After two, a third round did so in 8 of 50 others, by 0.47 eV on average (23% of those formation energies) and up to 1.0. A state with fewer than two unpaired electrons had our DFT code's light search for lower electronic states, and its standard one lowered none of 180 such states. In 139 defects, VASP's r²SCAN levels on the same structures differed by 0.02 eV on average (0.8% of the first layer's HSE06 gap).", "notes": ["In HSE06 these atoms have left their sites in the clean stack, by up to 2.3 Å: in charge +3, Zn52. The energies and levels of such a charge include that rearrangement.", "In HSE06's charge +3 the added atom has pushed one of the stack's own over 2 Å away. The place given is the added atom's, and the trap may lie several Å from it.", "In HSE06's charge +3 the atoms that have moved or rebonded reach nearly or right across the cell, so that form may need its own periodic images. A cell of twice the area gave no check of it.", "In HSE06 the far atoms' potential fits the model of charge +3 poorly, so its correction is less sure.", "None of the other charges that were tried gave HSE06 a deep level in that range. This cell can't show a shallow level."], "conventions": "Edges, levels and orbitals count from each functional's own valence edge of amorphous InGaZnO₄, where that layer comes nearest to the defect. A formation energy has the Fermi level there, and exchanges atoms with tetragonal In. A solid element has its r²SCAN structure, a dense k-mesh, and no spin unless it's Cr, Mn, Fe, Co or Ni. A hybrid's energy for a metal is a doubtful zero, as the program often warned there of an unstable state, and its search lowered Co and Ni by 0.1 to 0.3 eV an atom. Atoms keep their numbers in the clean stack. The near atoms' places count from the defect's centre, with z across the layers. Each is at its periodic image nearest that, so a bond may cross the cell's edge. An IAO charge is an atom's charge in our DFT code's intrinsic atomic orbitals.", "band_edges_eV": {"HSE06": {"amorphous InGaZnO₄": {"valence": 0.0, "conduction": 2.62}, "amorphous SiO₂": {"valence": -1.45, "conduction": 6.02}}, "HISS": {"amorphous InGaZnO₄": {"valence": 0.0, "conduction": 3.55}, "amorphous SiO₂": {"valence": -1.62, "conduction": 6.92}}, "TASK": {"amorphous InGaZnO₄": {"valence": 0.0, "conduction": 2.47}, "amorphous SiO₂": {"valence": -1.69, "conduction": 6.81}}, "r²SCAN": {"amorphous InGaZnO₄": {"valence": 0.0, "conduction": 1.51}, "amorphous SiO₂": {"valence": -1.44, "conduction": 4.92}}}, "lowest held charges as the Fermi level rises through the gap of amorphous InGaZnO₄": {"HSE06": ["+3"], "HISS": ["+3"], "TASK": ["+3"], "r²SCAN": ["+3"]}, "charge_states": [{"charge": "+3", "formation_energy_eV": {"HSE06": -6.19, "HISS": -7.82, "r²SCAN": -4.01}, "in_HSE06": {"net_spin_moment_mu_B": 0, "atoms": [{"atom": "In246", "bonds_angstrom": {"O212": 2.067, "O75": 2.089, "O208": 2.107, "O214": 2.127, "O111": 2.19}, "iao_charge": 1.24}, {"atom": "Ga8", "bonds_angstrom": {"O70": 1.833, "O69": 1.864, "O85": 1.873, "O188": 1.926}, "bond_angles_degrees": [90.5, 93.1, 100.0, 112.1, 121.9, 139.4], "iao_charge": 1.02, "iao_charge_in_the_clean_stack": 1.0}, {"atom": "O238", "bonds_angstrom": {"Zn57": 1.928, "Zn60": 1.95, "In27": 2.042}, "bond_angles_degrees": [94.4, 118.2, 126.7], "iao_charge": -1.13, "iao_charge_in_the_clean_stack": -1.06}, {"atom": "In32", "bonds_angstrom": {"O82": 2.03, "O105": 2.09, "O126": 2.119, "O107": 2.145, "O222": 2.237}, "iao_charge": 1.24, "iao_charge_in_the_clean_stack": 1.21}, {"atom": "O234", "bonds_angstrom": {"Ga5": 1.846, "Zn44": 1.968, "Zn52": 2.245, "In29": 2.268}, "bond_angles_degrees": [72.7, 94.4, 94.8, 119.7, 129.8, 141.8], "iao_charge": -1.03, "iao_charge_in_the_clean_stack": -0.92}, {"atom": "In34", "bonds_angstrom": {"O98": 2.091, "O78": 2.14, "O183": 2.173, "O192": 2.207, "O222": 2.273}, "iao_charge": 1.3, "iao_charge_in_the_clean_stack": 1.29}, {"atom": "O82", "bonds_angstrom": {"In29": 2.006, "In32": 2.03, "In40": 2.113}, "bond_angles_degrees": [104.9, 114.5, 138.4], "iao_charge": -0.83, "iao_charge_in_the_clean_stack": -0.81}, {"atom": "Zn42", "bonds_angstrom": {"O209": 1.9, "O176": 2.004, "O137": 2.016}, "bond_angles_degrees": [93.9, 117.1, 142.1], "iao_charge": 1.51, "iao_charge_in_the_clean_stack": 1.51}], "new_bonds_angstrom": {"Ga6–O202": 2.12, "Ga7–O228": 2.0, "Ga20–O126": 2.04, "In26–O236": 2.28, "In29–O98": 2.26, "In32–O222": 2.24, "Zn48–O63": 2.12, "Zn52–O90": 2.01, "Zn52–O221": 2.05, "Zn52–O234": 2.24, "O75–In246": 2.09, "O111–In246": 2.19, "O208–In246": 2.11, "O212–In246": 2.07, "O214–In246": 2.13}, "broken_bonds_angstrom": {"Ga8–O238": 2.85, "In32–O234": 3.57, "In34–O82": 3.2, "Zn42–O236": 2.91, "Zn45–O63": 2.74, "Zn48–O107": 2.76, "Zn52–O212": 3.68, "Zn52–O214": 3.94, "Zn54–O228": 3.1}, "largest_move_of_a_host_atom_angstrom": {"within 5 Å": 2.34, "beyond": 0.55}, "included_correction_for_periodic_images_eV": 0.86, "near_atoms_angstrom": {"In246": [0.0, 0.0, 0.0], "O212": [1.15, -1.44, 0.93], "O75": [-0.43, 1.62, 1.25], "O208": [0.47, -0.05, -2.05], "O214": [-1.93, -0.84, -0.33], "O111": [1.74, 1.33, -0.11], "Ga7": [1.26, 1.67, -2.15], "Ga20": [1.46, 2.17, 1.51], "O110": [0.35, -2.69, -1.52], "Ga1": [-1.48, -2.28, -1.51], "Zn52": [-0.81, 0.83, 3.06], "Zn57": [-2.79, 0.29, -1.8], "O96": [-2.4, 2.24, -0.71], "O181": [-1.84, -0.99, 2.65], "Ga4": [1.61, -1.65, -2.54], "Ga11": [1.1, -3.28, 0.25], "Ga5": [-1.94, 2.73, 0.99], "In40": [-3.32, -1.71, 1.2], "O85": [-1.97, 1.26, -3.39], "O234": [-2.56, 2.18, 2.64], "O222": [3.94, -0.53, 2.21], "O126": [3.47, 2.48, 1.64], "O105": [4.6, 0.56, -0.33], "O82": [-4.41, -0.13, 2.1], "In29": [-3.35, 0.35, 3.73], "O238": [-4.48, 1.01, -2.38], "Zn60": [-4.34, 2.62, -1.3], "O183": [2.89, -2.7, 3.47], "In27": [4.73, 0.02, -2.42], "In32": [5.17, 1.22, 1.57], "O192": [2.8, -0.41, 4.88], "Ga8": [-3.03, 0.63, -4.8], "O188": [-1.5, -0.25, -5.58], "O107": [-4.98, 2.9, 0.54], "Zn44": [-3.46, 3.47, 3.82], "In34": [4.57, -1.51, 4.16], "O69": [-4.17, -0.8, -5.19], "O78": [-5.5, -3.14, 3.13], "O98": [-4.98, -0.35, 5.13], "O70": [-3.91, 1.98, -5.66], "O209": [-0.93, -0.56, -8.18], "Zn42": [-1.63, 0.9, -9.17], "O176": [0.17, 1.77, -9.41], "O137": [-3.58, 1.33, -8.94]}}, "higher_forms_without_the_electronic_search": {"r²SCAN": [{"eV_higher": 0.67, "net_spin_moment_mu_B": 0, "new_bonds_angstrom": {"Ga7–O228": 1.83, "In26–O236": 2.29, "In29–O98": 2.35, "In40–O78": 2.17, "Zn46–O88": 2.12, "Zn48–O63": 2.21, "Zn52–In246": 2.61, "Zn53–O92": 2.17, "Zn53–O139": 2.3, "O75–In246": 2.2, "O111–In246": 2.05, "O208–In246": 2.02, "O212–In246": 2.2, "O214–In246": 2.19}, "broken_bonds_angstrom": {"Ga7–O111": 3.03, "In40–O214": 3.49, "Zn42–O236": 2.87, "Zn45–O63": 3.14, "Zn46–O228": 2.78, "Zn53–O73": 3.4, "Zn54–O228": 2.92}}, {"eV_higher": 0.75, "net_spin_moment_mu_B": 0, "new_bonds_angstrom": {"Ga7–O228": 1.92, "In26–O236": 2.28, "In29–O98": 2.15, "In40–O78": 2.21, "Zn48–O63": 2.17, "Zn52–O82": 2.1, "Zn52–O234": 2.21, "Zn59–O89": 2.25, "O75–In246": 2.2, "O111–In246": 2.12, "O208–In246": 2.06, "O212–In246": 2.06, "O214–In246": 2.13}, "broken_bonds_angstrom": {"Ga7–O111": 2.52, "In29–O234": 3.11, "In34–O82": 3.44, "In40–O214": 3.29, "Zn42–O236": 2.86, "Zn45–O63": 3.02, "Zn52–O212": 3.92, "Zn54–O228": 3.11, "Zn59–O109": 2.79}}, {"eV_higher": 0.79, "net_spin_moment_mu_B": 0, "new_bonds_angstrom": {"Ga7–O228": 1.83, "In26–O236": 2.26, "In29–O98": 2.34, "In40–O78": 2.17, "Zn46–O88": 2.12, "Zn48–O63": 2.22, "Zn52–In246": 2.6, "O75–In246": 2.2, "O111–In246": 2.05, "O208–In246": 2.02, "O212–In246": 2.18, "O214–In246": 2.2}, "broken_bonds_angstrom": {"Ga7–O111": 3.01, "In25–O110": 2.72, "In40–O214": 3.49, "Zn42–O236": 2.79, "Zn45–O63": 3.1, "Zn46–O228": 2.73, "Zn54–O228": 2.95}}, {"eV_higher": 0.9, "net_spin_moment_mu_B": 0, "new_bonds_angstrom": {"Ga7–O228": 1.92, "In26–O236": 2.29, "In30–O78": 2.47, "In30–O82": 2.27, "In34–O184": 2.42, "In40–O80": 2.39, "Zn46–O88": 2.12, "O105–In246": 2.21, "O111–In246": 2.01, "O208–In246": 2.31, "O212–In246": 2.12, "O245–In246": 2.07}, "broken_bonds_angstrom": {"Ga7–O111": 2.54, "Ga8–O238": 2.83, "In30–O245": 3.39, "In34–O82": 3.55, "Zn42–O236": 2.78, "Zn45–O63": 2.93, "Zn46–O208": 2.3, "Zn48–O105": 2.72, "Zn54–O228": 3.05, "Zn57–O88": 2.63}}, {"eV_higher": 1.07, "net_spin_moment_mu_B": 0, "new_bonds_angstrom": {"Ga7–O228": 1.85, "In26–O236": 2.26, "In29–O98": 2.4, "In40–O78": 2.28, "Zn46–O88": 2.07, "O111–In246": 1.99, "O208–In246": 2.03, "O212–In246": 2.04, "O245–In246": 2.21}, "broken_bonds_angstrom": {"Ga7–O111": 2.99, "In25–O110": 3.01, "In40–O214": 2.82, "Zn42–O236": 2.75, "Zn45–O63": 3.03, "Zn46–O228": 2.7, "Zn54–O228": 2.9, "Zn57–O88": 2.53}}]}}], "charges_tried_and_not_held": {"HSE06": {"+2": "an electron lay in the stack's own empty states, wholly or in part"}, "r²SCAN": {"+2": "an electron lay in the stack's own empty states, wholly or in part", "0": "an electron lay in the stack's own empty states, wholly or in part"}}, "agreement_of_the_functionals": {"formation_energies_of_one_sign": "1 of 1"}, "run_times": ["r²SCAN relaxation in our DFT code, 14 runs (245 to 246 atoms): 64 to 619 s each on 16 vCPUs (AMD EPYC, Intel Xeon).", "search of the defect's forms with the learned potential PET-MAD, 2 runs (246 atoms): 565 to 588 s each on 16 vCPUs (AMD EPYC).", "r²SCAN single point with a search for lower states in our DFT code, 2 runs (245 to 246 atoms): 119 to 235 s each on 16 vCPUs (AMD EPYC, Intel Xeon 6975P-C).", "r²SCAN rough single points on the proposed forms in our DFT code, 5 runs (246 atoms): 105 to 200 s each on 16 vCPUs (AMD EPYC, Intel Xeon, Intel Xeon 6975P-C).", "relaxations with a learned potential, and not DFT, 2 runs (246 atoms): 8 to 14 s each on one shared H100.", "HSE06 relaxation in our DFT code, 2 runs (245 to 246 atoms): 499 to 684 s each on 16 vCPUs (AMD EPYC, Intel Xeon 6975P-C).", "HSE06 single point with a search for lower states in our DFT code (245 atoms): 36 s on one H200.", "HSE06 relaxation in our DFT code (246 atoms): 503 s on 32 vCPUs (AMD EPYC).", "HSE06 single point with a search for lower states in our DFT code (246 atoms): 915 s on 32 vCPUs (AMD EPYC).", "HISS single point with a search for lower states in our DFT code (246 atoms): 1,263 s on 32 vCPUs (AMD EPYC 9755).", "HISS single point with a search for lower states in our DFT code (245 atoms): 61 s on one H200.", "TASK single point with a search for lower states in our DFT code, 2 runs (245 to 246 atoms): 170 to 249 s each on 16 vCPUs (AMD EPYC, AMD EPYC 9755).", "HSE06 relaxation in our DFT code (490 atoms): 28 s on one H200.", "HSE06 relaxation in our DFT code (491 atoms): 63 s on one H100."]}